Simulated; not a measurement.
{"formula": "VMoCr2", "space_group": "P4/mmm", "property": "Bader charges", "method": {"name": "r²SCAN, with Bader's analysis of the density", "program": "our DFT code", "known_error": "In our tests on over 100 crystals, our DFT code's and VASP's mean charges of an element differed by 0.01 e in the median, and by about 0.3 e at most, in perchlorates, where our DFT code's match a calculation with all the electrons."}, "notes": ["A Bader charge is not an oxidation state: in a salt it's usually smaller, and in an alloy it also counts how the atoms share the space.", "Our own script averages the atoms' charges, and gives any maximum of the density on a bond between two like atoms of a non-metal or metalloid to those atoms.", "Electrons between the atoms, as in an electride, count as an atom's unless the density has a maximum there.", "The remaining notes are on the crystal's structure and ground state.", "r²SCAN puts the magnetic metals Cr, Fe and Co too low in energy beside many of their compounds, so one that has been made can seem unstable, most of all where that element is among its competing phases.", "r²SCAN can give a metal moments that are too large, or that the real one lacks, and can choose the wrong order."], "structure": {"cell": {"a": 4.212, "c": 2.985}, "sites": [["V", "1a", 0, 0, 0], ["Mo", "1c", 0.5, 0.5, 0], ["Cr", "2e", 0, 0.5, 0.5]], "relaxed_in": "r²SCAN", "starting_structure": "a calculated one from the Alexandria database"}, "values": {"mean_charges_e": {"V": 0.61, "Mo": -0.44, "Cr": -0.09}, "mean_basin_volumes_Å3": {"V": 11.1, "Mo": 16.7, "Cr": 12.6}}, "ground_state": {"method": "r²SCAN", "program": "our DFT code", "energy_above_hull_meV_per_atom": 124, "magnetic_order": "ferrimagnetic"}, "run_times": {"this_property": ["Our DFT code, r²SCAN single point with Bader charges (4 atoms, 3,872 k-points, spin-polarised): 2.0 min on 4 vCPUs (Intel Xeon)."]}}